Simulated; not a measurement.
{"formula": "Na3CrV3S8", "space_group": "R3m", "property": "Bader charges", "method": {"name": "r²SCAN, with Bader's analysis of the density", "program": "our DFT code", "known_error": "In our tests on over 100 crystals, our DFT code's and VASP's mean charges of an element differed by 0.01 e in the median, and by about 0.3 e at most, in perchlorates, where our DFT code's match a calculation with all the electrons."}, "notes": ["Sites are numbered by element in the order of the structure's list, and are given only where an element's atoms differ by 0.05 e or more.", "A Bader charge is not an oxidation state: in a salt it's usually smaller, and in an alloy it also counts how the atoms share the space.", "Our own script averages the atoms' charges, and gives any maximum of the density on a bond between two like atoms of a non-metal or metalloid to those atoms.", "Electrons between the atoms, as in an electride, count as an atom's unless the density has a maximum there.", "The remaining notes are on the crystal's structure and ground state.", "Without a U, r²SCAN can turn an insulating sulfide or selenide with moments into a metal, as r²SCAN did GaV₄S₈ in our tests, though most such metals had no gap in HSE06 either.", "r²SCAN can give a metal moments that are too large, or that the real one lacks, and can choose the wrong order."], "caution": "The crystal's structure or ground state is in some doubt; see the notes after the results.", "structure": {"cell": {"a": 6.979, "c": 19.897}, "sites": [["Na", "9b", 0.1595, 0.8405, 0], ["Cr", "3a", 0, 0, 0.1691], ["V", "9b", 0.1541, 0.8459, 0.5003], ["S", "3a", 0, 0, 0.4258], ["S", "3a", 0, 0, 0.896], ["S", "9b", 0.1674, 0.8326, 0.237], ["S", "9b", 0.1671, 0.8329, 0.7698]], "relaxed_in": "r²SCAN", "starting_structure": "a calculated one from the Alexandria database"}, "values": {"mean_charges_e": {"Na": 0.86, "Cr": 1.39, "V": 1.58, "S": -1.09}, "charges_of_unlike_sites_e": {"S1": -1.17, "S2": -1.13, "S3": -1.07, "S4": -1.06}, "mean_basin_volumes_Å3": {"Na": 9.0, "Cr": 9.6, "V": 9.4, "S": 26.8}}, "ground_state": {"method": "r²SCAN", "program": "our DFT code", "energy_above_hull_meV_per_atom": 12, "magnetic_order": "ferromagnetic", "kind_of_order_is_decided_in_this_method": false}, "notes_on_the_results": {"notes": ["The remaining notes are on the crystal's structure and ground state.", "The crystal's relaxation began in space group R-3m with 15 atoms in the primitive cell, and didn't keep that symmetry.", "The magnetic order is undecided, since an order that lay near or below parallel spins in rougher runs has no final run on this structure."]}, "run_times": {"this_property": ["Our DFT code, r²SCAN single point with Bader charges (30 atoms, 192 k-points, spin-polarised): 6.3 min on 16 vCPUs (Intel Xeon)."]}}